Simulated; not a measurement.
{"formula": "Ca2Rh3O8", "space_group": "C2/m", "property": "surface energy and band edges", "of": {"face": "(1 1 0)", "termination": "O, with O at 0.36 Å and Ca at 0.65 Å beneath it as cut"}, "method": {"name": "r²SCAN on a slab, with HSE06 for the band edges that are marked so", "program": "dft", "known_error": "Magnets with a gap are untested, and on ten faces of other crystals ionisation energies were on average 0.8 eV too low in r²SCAN and 0.4 eV off in HSE06, and up to 1.7 and 1.1 too low."}, "notes": ["The slab was started in the crystal's magnetic order, and no other was tried at the face.", "The moments are sizes, for each element's outermost atoms, however deep those lie. Each is within a sphere whose radius is about 0.4 of its atom's shortest bond, so a change in that bond at the face changes the value by that alone.", "The cut breaks 6.4 Ca–O (2.30 Å) and 6.4 Rh–O (1.96 Å) bonds per nm², for the two new faces together.", "The slab's atoms weren't shaken in DFT, so any distortion that orders the orbitals at the face may have been missed. In our tests with a U on six faces whose ions have a choice of orbitals, shaking lowered two surface energies, by 12 and 23%.", "The slab is bare and stoichiometric. A learned potential (PET-OMat) chose its cut and starting positions, from which r²SCAN relaxed it, with its middle held. A reconstruction may have been missed.", "The remaining notes are on the crystal's structure and ground state.", "r²SCAN can choose the wrong magnetic order, or give one to a crystal that really has none."], "caution": "Some of these results are doubtful; see the notes after them.", "structure": {"cell": {"a": 10.984, "b": 6.149, "c": 5.197, "beta": 110.42}, "sites": [["Ca", "4i", 0.2751, 0, 0.8369], ["Rh", "2a", 0, 0, 0], ["Rh", "4h", 0, 0.2564, 0.5], ["O", "4i", 0.0999, 0, 0.4137], ["O", "4i", 0.3992, 0, 0.5564], ["O", "8j", 0.1052, 0.2226, 0.8966]], "relaxed_in": "r²SCAN", "starting_structure": "a calculated one from the Alexandria database", "slab": {"atoms": 78, "thickness_A": 15.8, "surface_cell": {"a": 6.84, "b": 9.29, "gamma": 101.4}}}, "values": {"surface_energy_J_per_m2": 1.18, "ionisation_energy_eV": 5.21, "electron_affinity_eV": 4.87, "ionisation_energy_hse06_eV": 6.08, "electron_affinity_hse06_eV": 4.51, "gap_at_face_eV": 0.34, "tensile_surface_stress_averaged_over_directions_N_per_m": 0.9, "outer_atoms_move_out_from_slab_middle_A": {"O": -0.04}, "moment_within_spheres_of_topmost_atoms_μB": {"Rh": 0.39}, "their_moment_within_spheres_in_the_crystal_μB": {"Rh": 0.46}}, "ground_state": {"method": "r²SCAN", "program": "dft", "energy_above_hull_meV_per_atom": 17, "magnetic_order": "antiferromagnetic"}, "notes_on_the_results": {"notes": ["Those differ slightly, which adds to the error of any difference between the runs, and can by itself fail a check.", "The remaining notes are on the crystal's structure and ground state.", "In its magnetic order, a distortion strains the crystal by up to 0.3% and shifts atoms by up to 0.01 Å, which is averaged out in the structure that is given.", "Without a U, the gap in r²SCAN of a compound with moments on an open d shell can be several times too narrow.", "The ground state leaves out spin–orbit coupling, which is strong on Rh, and can change or remove the moments, and with them the order and any gap."]}, "run_times": {"this_property": ["The learned potential PET-OMat, first guess at the structure, which DFT may not use (26 atoms): 10 s on 4 vCPUs (AMD EPYC).", "The learned potential PET-OMat, screening and relaxations of candidate slabs, 4 runs: from 98 s (at most 96 atoms, 1 face) to 9.6 min (at most 200 atoms, 9 faces) on 16 vCPUs, summing to 18 min.", "r²SCAN relaxation in a fixed cell, 5 runs (spin-polarised, cell with vacuum): from 74 s (52 atoms, 12 k-points, 6 steps) to 3.2 min (78 atoms, 9 k-points, 7 steps) on 16 vCPUs, summing to 9.8 min.", "r²SCAN single point, 12 runs (spin-polarised): from 23 s (52 atoms, 6 k-points, cell with vacuum) to 7.3 min (78 atoms, 20 k-points, cell with vacuum) on 16 vCPUs, summing to 27 min.", "r²SCAN single point with band energies, 5 runs (spin-polarised): from 7 s (26 atoms, 24 k-points, bands at 1 k-point) to 5.8 min (78 atoms, 20 k-points, bands at 17 k-points, cell with vacuum) on 16 vCPUs, summing to 16 min.", "HSE06 single point with band energies (26 atoms, 24 k-points, bands at 4 k-points, spin-polarised): 56 s on 16 vCPUs (AMD EPYC).", "HSE06 single point, 3 runs (spin-polarised, cell with vacuum): from 5.6 min (52 atoms, 6 k-points) to 8.6 min (78 atoms, 4 k-points) on 16 vCPUs (Intel Xeon), summing to 22 min.", "r²SCAN relaxation in a fixed cell, with its SCF unconverged (52 atoms, 12 k-points, spin-polarised, cell with vacuum): 6.9 min on 16 vCPUs (AMD EPYC).", "r²SCAN relaxation in a fixed cell (52 atoms, 12 k-points, spin-polarised, cell with vacuum, 11 steps): 64 min on 32 vCPUs (Intel Xeon).", "Together these used 61 vCPU-hours.", "These runs were for 3 cuts of its faces together."]}}